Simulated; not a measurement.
{"formula": "Th3Ge2", "space_group": "P4/mbm", "property": "Raman spectrum", "method": {"name": "harmonic modes at Γ, from force constants by perturbation theory in r²SCAN", "program": "The DFT code, with our own scripts for the modes and their symmetries", "known_error": "In our tests on 8 metals, half of 23 measured Raman lines were met within 2.1%, but three were 13 to 15% off."}, "notes": ["Only a few kinds of bond are examined in naming a mode's motion, so it may also stretch others.", "The lines' areas aren't calculated.", "The k-points can move a metal's low modes far: in our tests a denser mesh raised one by half in one metal, and made a large imaginary one real in another.", "The vibrations are calculated without spin–orbit coupling, which can shift them with such heavy atoms."], "caution": "Some of these results are doubtful; see the notes after them.", "values": {"lines_allowed_by_symmetry": 8, "strongest_line_cm-1": null, "strongest_line_percent_of_area": null, "strongest_line_efficiency_1e-9_per_cm_per_sr": null, "total_efficiency_1e-9_per_cm_per_sr": null, "lines": [{"frequency_cm-1": 64, "symmetry": "A1g", "kinetic_energy_and_motion": "Th 80%, Ge 20%"}, {"frequency_cm-1": 76, "symmetry": "B1g", "kinetic_energy_and_motion": "Th 92%"}, {"frequency_cm-1": 84, "symmetry": "Eg", "kinetic_energy_and_motion": "Th 89%"}, {"frequency_cm-1": 105, "symmetry": "B2g", "kinetic_energy_and_motion": "Th 100%"}, {"frequency_cm-1": 153, "symmetry": "Eg", "kinetic_energy_and_motion": "Ge 89%; turns Ge₂ groups"}, {"frequency_cm-1": 157, "symmetry": "B1g", "kinetic_energy_and_motion": "Ge 92%; turns Ge₂ groups"}, {"frequency_cm-1": 170, "symmetry": "A1g", "kinetic_energy_and_motion": "Ge 80%, Th 20%; stretches Ge–Ge"}, {"frequency_cm-1": 171, "symmetry": "B2g", "kinetic_energy_and_motion": "Ge 100%; stretches Ge–Ge"}], "optical_modes_by_where_symmetry_allows_them": {"Raman": "2A1g + 2B1g + 2B2g + 2Eg", "infrared": "2A2u + 5Eu", "neither Raman nor infrared": "A1u + 2A2g + 2B1u"}}, "structure": {"cell": {"a": 8, "c": 4.16}, "sites": [["Th", "2a", 0, 0, 0], ["Th", "4h", 0.1769, 0.6769, 0.5], ["Ge", "4g", 0.3789, 0.8789, 0]], "relaxed_in": "r²SCAN", "starting_structure": "a measured one from the Crystallography Open Database"}, "ground_state": {"method": "r²SCAN", "program": "dft", "energy_above_hull_meV_per_atom": 0, "magnetic_order": "none"}, "notes_on_the_results": {"notes": ["In r²SCAN the crystal has no gap, so any laser would be in resonance.", "A separate calculation of its harmonic spectrum, by frozen waves, found no imaginary mode at its own wavevectors."]}, "run_times": {"this_property": ["r²SCAN DFPT Γ-point phonons with their ground state (10 atoms, 350 k-points): 11 min on 16 vCPUs (Intel Xeon)."]}}